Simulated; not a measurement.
{"guest": "Si", "face": "W(100)", "about": "Si on the face and between the atoms under it. That bears on whether it gathers at the face of a growing film of W, or is buried in it.", "coverage": "1 Si atom in the cell, or 1.2 on each nm²", "method": "Plane-wave PAW DFT in VASP 6.6.1, with its usual datasets at 450 eV. rev-vdW-DF2 made the structures, from the proposals of the learned potential PET-MAD. RPBE, BEEF-vdW and r²SCAN+rVV10 are single points on those, with all lengths scaled to each one's own lattice. The face is an ideal one, in a small cell with no other defect, and energies are electronic unless they say otherwise. The slab is W56, 9.4 Å thick with its lowest 16 atoms held, in a cell of 0.81 nm² by 23 Å. Its k-mesh is 3×3 for structures and 4×4 shifted for energies, which are extrapolated from a Gaussian smearing of 0.2 eV, and have a dipole correction. The slab's runs have no spin, and each state was tested for a magnet from one start in rev-vdW-DF2. Against rev-vdW-DF2's, lengths are +0.8% in RPBE, +0.5% in BEEF-vdW, -0.1% in r²SCAN+rVV10. A depth is measured from the surface that a ball of radius 4 Å traces as it rolls over the film's nuclei. An atom is on the face where that is negative, shallow down to 2.15 Å, and deep from there to 4.3 Å.", "search": "PET-MAD relaxed 114 starts of the atom, on the face and under it, and found 3 minima that leave the other atoms on their sites. DFT relaxed the lowest few of each zone, and also started in up to three shallow holes where PET-MAD has no minimum. A zone's state is the lowest that ended there. Any structure in which whole planes of the film had slid was set aside, even if lower, since these values are for the unfaulted film. PET-MAD then tried 96 bands between near minima, and 48 pushes of the atom. A top is the highest saddle that DFT converged on the lowest route that was found between two states, and was followed down on both sides. A route may begin at any site on the face whose depth is less than −0.8 Å, since moves along the face are taken to be easier. A lower state or route may exist, and a hop this near the face needn't have the bulk's barrier.", "known_errors": ["Our check against measurements, mostly quoted ones, had only lone atoms in pure metals, with no halogen and only two on a lattice site. It added the interstitials' zero-point energies. For the deepest H's energy against the enthalpy of solution in the bulk, in 14 cases (H), rev-vdW-DF2 was off by a mean 0.11 eV (24% of their mean size), and by 21% in the changes between them, which met our mark. The first figure is 42% in RPBE, 52% in BEEF-vdW and 23% in r²SCAN+rVV10. For the face's state against the deepest, beside the enthalpy of segregation, in 15 cases (C, S, Si and H), rev-vdW-DF2 was off by a mean 0.29 eV (23% of their mean size), and by 56% in the changes between them, which missed our mark. The first figure is 25% in RPBE, 25% in BEEF-vdW and 30% in r²SCAN+rVV10. Those on a lattice site were off by 0.70 eV (50%) and 0.75 eV (79%), against measurements that we had marked beforehand as weak.", "For the barriers against measured ones, most of which are of diffusion in the bulk and were set beside the inner hop's, in 15 cases (C, H, N and O), rev-vdW-DF2 was off by a mean 0.24 eV (18% of their mean size), and by 34% in the changes between them, which missed our mark. The first figure is 17% in RPBE, 19% in BEEF-vdW and 19% in r²SCAN+rVV10.", "In random samples, the differences between a case's states and tops moved by a mean 0.01 eV (1% of their mean size) and at most 0.10 eV, in 174 cases, with two more k-points each way in rev-vdW-DF2. Lone atoms' formation energies then moved by a mean 0.01 eV (1% of their mean size) and at most 0.14 eV, in 171 cases. The Bader charges' grid wasn't tested.", "Our DFT code, a second code with its own datasets, differed on the energies between states and tops by a mean 0.02 eV (1% of their mean size) and at most 0.14 eV, in 122 cases, and in r²SCAN+rVV10 by a mean 0.02 eV (1% of their mean size) and at most 0.15 eV, in 122 cases. It didn't repeat the formation energies.", "On lattice sites, a larger slab moved those differences in rev-vdW-DF2 by a mean 0.11 eV (13% of their mean size) and at most 0.53 eV, in 18 cases, and the formation energies by a mean 0.09 eV (5% of their mean size) and at most 0.59 eV, in 20 cases.", "Between the atoms, a larger slab moved those differences in rev-vdW-DF2 by a mean 0.08 eV (4% of their mean size) and at most 0.37 eV, in 9 cases, and the formation energies by a mean 0.05 eV (4% of their mean size) and at most 0.20 eV, in 9 cases.", "With three times the starts, on the same potential, 1 of 119 states and 1 of 15 tops were new or over 0.05 eV lower."], "states": {"on the face": {"formation_energy_eV": {"from": "solid Si", "rev-vdW-DF2": -2.14, "RPBE": -2.12, "BEEF-vdW": -2.13, "r²SCAN+rVV10": -2.34, "range": "0.22 eV, 10% of their mean size", "signs": "agree"}, "in_rev-vdW-DF2": {"depth_Å": -1.86, "height_over_the_clean_face's_outermost_atoms_Å": 1.2, "nearest_neighbours_Å": {"W": [2.56, 2.56, 2.57, 2.59, 2.69]}, "bader_charge_e": -0.49, "largest_move_of_a_film_atom_Å": 0.41, "strain_energy_of_the_film_without_its_guests_on_the_structures_mesh_eV": 0.38, "wavenumbers_cm-1": "282 298 301", "it_and_its_neighbours_Å": "Si 0.00 0.00 1.20; W -2.26 0.14 0.01; W 2.26 0.14 0.01; W 0.00 2.27 -0.01; W 0.00 -2.31 0.04; W 0.00 0.07 -1.49"}}, "shallow": "No minimum was found that leaves the other atoms on their sites. DFT's starts there ended 1 on the face and 3 with one of the film's atoms moved by over 1.5 Å. The lowest structure at that depth, with one of the film's atoms moved by over 1.5 Å, lies +2.66 eV from the state on the face, in rev-vdW-DF2 on the structures' mesh.", "deep": {"formation_energy_eV": {"from": "solid Si", "rev-vdW-DF2": 7.05, "RPBE": 6.88, "BEEF-vdW": 7.01, "r²SCAN+rVV10": 7.4, "range": "0.52 eV, 7% of their mean size", "signs": "agree"}, "energy_over_that_on_the_face_eV": {"rev-vdW-DF2": 9.2, "RPBE": 9.0, "BEEF-vdW": 9.14, "r²SCAN+rVV10": 9.74, "range": "0.74 eV, 8% of their mean size", "signs": "agree"}, "in_rev-vdW-DF2": {"depth_Å": 4.14, "height_over_the_clean_face's_outermost_atoms_Å": -4.54, "nearest_neighbours_Å": {"W": [2.17, 2.17, 2.36, 2.36, 2.38, 2.38]}, "bader_charge_e": 0.02, "largest_move_of_a_film_atom_Å": 0.58, "strain_energy_of_the_film_without_its_guests_on_the_structures_mesh_eV": 5.49, "wavenumbers_cm-1": "415 425 676", "it_and_its_neighbours_Å": "Si 0.00 0.00 -4.54; W 1.54 -1.52 -4.58; W -1.54 1.52 -4.58; W 1.16 1.20 -2.87; W -1.16 -1.20 -2.87; W 1.16 1.16 -6.27; W -1.16 -1.16 -6.27"}}}, "barriers": {"from the face to the deep state": "Unknown, which doesn't show that it's high. The search hadn't ended after 126 DFT calculations."}, "doubts": ["Some of these results are doubtful; see the notes after them."], "notes_on_the_results": {"doubts": ["The deep state isn't the lowest that was found. A structure with one of the film's atoms moved by over 1.5 Å lies 6.33 eV lower, in rev-vdW-DF2 on the structures' mesh, and such structures weren't sought for themselves."]}, "run_times": ["rev-vdW-DF2 single points on a crystal at several volumes in VASP, 2 runs (1 to 2 atoms): 395 to 403 s each on 16 vCPUs (AMD EPYC).", "RPBE single points on a crystal at several volumes in VASP, 2 runs (1 to 2 atoms): 21 to 23 s each on 16 vCPUs (AMD EPYC).", "BEEF-vdW single points on a crystal at several volumes in VASP, 2 runs (1 to 2 atoms): 228 to 395 s each on 16 vCPUs (AMD EPYC, Intel Xeon).", "r²SCAN+rVV10 single points on a crystal at several volumes in VASP, 2 runs (1 to 2 atoms): 94 to 367 s each on 16 vCPUs (AMD EPYC).", "a search with the learned potential PET-MAD, 4 runs (56 to 57 atoms): 41 to 7,933 s each on 16 vCPUs (AMD EPYC, Intel Xeon).", "rev-vdW-DF2 relaxation of a slab in VASP, with the learned potential PET-MAD choosing the steps, 11 runs (56 to 57 atoms): 1,185 to 9,691 s each on 16 vCPUs (AMD EPYC, Intel Xeon).", "rev-vdW-DF2 single point on a slab in VASP, with Bader's charges by critic2, 3 runs (56 to 57 atoms): 805 to 1,063 s each on 16 vCPUs (AMD EPYC, Intel Xeon).", "RPBE, BEEF-vdW and r²SCAN+rVV10 single points on a slab in VASP, 3 runs (56 to 57 atoms): 4,159 to 5,602 s each on 16 vCPUs (AMD EPYC).", "rev-vdW-DF2 test for spin in VASP (56 atoms): 2,403 s on 16 vCPUs (AMD EPYC).", "rev-vdW-DF2 test for spin, force constants of a guest, and single point without it in VASP, 2 runs (57 atoms): 3,566 to 6,007 s each on 16 vCPUs (AMD EPYC, Intel Xeon).", "rev-vdW-DF2 search for a saddle in VASP, with the learned potential PET-MAD choosing the steps (57 atoms): 5,627 s on 16 vCPUs (AMD EPYC).", "rev-vdW-DF2 relaxations from a saddle's two sides in VASP, with the learned potential PET-MAD choosing the steps (57 atoms): 7,794 s on 16 vCPUs (AMD EPYC).", "rev-vdW-DF2 band between two minima in VASP, with the learned potential PET-MAD choosing the steps (57 atoms): 29,013 s on 32 vCPUs (Intel Xeon)."]}